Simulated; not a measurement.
{"formula": "BaSrAs2", "space_group": "P-62m", "property": "surface energy and band edges", "of": {"face": "(1 0 -1 0)", "termination": "Ba, with 2 As at 0.19 Å beneath it as cut"}, "method": {"name": "r²SCAN+rVV10 on a slab, with HSE06 for the band edges that are marked so", "program": "dft", "known_error": "In our tests on ten faces, ionisation energies were on average 0.4 eV off in HSE06 and 0.8 in r²SCAN, and up to 1.1 and 1.7 too low (MgO), and seven faces' affinities 0.3 and 0.4 eV off on average, and up to 0.9 and 1.2; the surface energy is untested."}, "notes": ["The band edges are the crystal's own, and leave out the face's states in the gap.", "The cut breaks 7.4 Ba–As (3.35 Å) and 7.4 Sr–As (3.18 Å) bonds per nm², for the two new faces together.", "The slab is bare and stoichiometric. A learned potential (PET-OMat) chose its cut and starting positions, from which r²SCAN+rVV10 relaxed it, with its middle held. A reconstruction may have been missed."], "caution": "The crystal's structure or ground state is in some doubt; see the notes after the results.", "structure": {"cell": {"a": 8.446, "c": 6.439}, "sites": [["Ba", "3f", 0.3595, 0, 0], ["Sr", "3g", 0.6901, 0, 0.5], ["As", "2e", 0, 0, 0.1976], ["As", "4h", "1/3", "2/3", 0.3052]], "relaxed_in": "r²SCAN+rVV10", "starting_structure": "a calculated one from the Open Quantum Materials Database", "slab": {"atoms": 36, "thickness_A": 21.9, "surface_cell": {"a": 6.44, "b": 8.45, "gamma": 90.0}}}, "values": {"surface_energy_J_per_m2": 0.9, "ionisation_energy_eV": 2.99, "electron_affinity_eV": 2.44, "ionisation_energy_hse06_eV": 3.15, "electron_affinity_hse06_eV": 2.23, "gap_at_face_eV": 0.13, "filled_surface_states_above_valence_top_eV": 0.43, "tensile_surface_stress_averaged_over_directions_N_per_m": -0.1, "outer_atoms_move_out_from_slab_middle_A": {"Ba": 0.04}}, "ground_state": {"method": "r²SCAN+rVV10", "program": "dft", "energy_above_hull_meV_per_atom": 3, "magnetic_order": "none"}, "notes_on_the_results": {"notes": ["The remaining notes are on the crystal's structure and ground state.", "At its size, the gap in r²SCAN+rVV10 is typically 20 to 40% too narrow, by our tests, and can be under half the real one."]}, "run_times": {"this_property": ["The learned potential PET-OMat, first guess at the structure, which DFT may not use (12 atoms): 9 s on 4 vCPUs (AMD EPYC).", "The learned potential PET-OMat, screening and relaxations of candidate slabs, 3 runs (at most 128 atoms): from 48 s (1 face) to 5.3 min (12 faces) on 16 vCPUs (AMD EPYC), summing to 7.1 min.", "r²SCAN+rVV10 single point, 25 runs: from 18 s (36 atoms, 6 k-points, cell with vacuum) to 14 min (120 atoms, 24 k-points, cell with vacuum) on 16 vCPUs (AMD EPYC), summing to 69 min.", "r²SCAN+rVV10 single point, 5 runs: from 27 s (24 atoms, 6 k-points, cell with vacuum) to 60 s (24 atoms, 48 k-points) on 4 vCPUs (AMD EPYC), summing to 3.3 min.", "r²SCAN+rVV10 relaxation in a fixed cell, 12 runs (cell with vacuum): from 32 s (24 atoms, 12 k-points, 6 steps) to 7.7 min (72 atoms, 6 k-points, 11 steps) on 16 vCPUs (AMD EPYC), summing to 34 min.", "r²SCAN+rVV10 single point with band energies, 3 runs (cell with vacuum): from 61 s (36 atoms, 20 k-points, bands at 16 k-points) to 12 min (120 atoms, 6 k-points, bands at 14 k-points) on 16 vCPUs (AMD EPYC), summing to 15 min.", "r²SCAN+rVV10 single point with band energies (12 atoms, 80 k-points, bands at 1 k-point): 19 s on 4 vCPUs (AMD EPYC).", "HSE06 single point with band energies (12 atoms, 80 k-points, bands at 2 k-points): 58 s on 16 vCPUs (AMD EPYC).", "HSE06 single point, 5 runs (cell with vacuum): from 63 s (24 atoms, 6 k-points) to 10 min (72 atoms, 4 k-points) on 16 vCPUs (AMD EPYC), summing to 27 min.", "Together these used 41 vCPU-hours.", "These runs were for 5 cuts of its faces together."]}}